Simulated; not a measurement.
{"formula": "Zr2Co5B4", "space_group": "Fmmm", "property": "orbital make-up of the electronic states", "method": {"name": "r²SCAN, with Löwdin's projections of the states", "program": "our DFT code", "known_error": "In our tests on 61 crystals, our DFT code and VASP agreed within 0.05 eV on a centre and 1 point on a share nine times in ten, but another choice of orbitals often changes a share by 10 to 60% of itself, and typically moves a centre by 0.1 eV, or by 0.3 for an early metal's d and 0.7 for a metal's p."}, "notes": ["Our DFT code projects the states on free atoms' orbitals, made orthogonal by Löwdin's method, and our own script averages over energy, so counts and shares are approximate.", "A shell's centre is the mean energy of the middle 80% of its filled states, over all its element's atoms, and its marks are the means around their 10% and 90% points. Its count includes its share of the bonds, so a formally empty shell has one too.", "Energies are from the Fermi level, and states are counted down to −12 eV, or −17 for Zr 4d and B 2p. A shell may have gaps between its marks, so its centre is a mean and needn't be a level. Weight in a distant band can pull a mark far out, and the centre too.", "Densities of states are of both spins, and are converged to about 5%, except beside narrow peaks and in dips. Those at the Fermi level are averaged over about 0.1 eV, so beside a steep edge they take in its tail.", "The rest of the states lies in shells that aren't named, such as most elements' outer s, or in no orbital, as between the atoms. Most metals' empty p shells aren't projected on, so their neighbours' counts and shares take in part of that weight.", "The remaining notes are on the crystal's structure and ground state.", "r²SCAN puts the magnetic metals Cr, Fe and Co too low in energy beside many of their compounds, so one that has been made can seem unstable, most of all where that element is among its competing phases."], "values": {"filled_shells": {"Zr 4d": {"electrons_per_atom": 2.9, "centre_eV": -2.93, "lower_mark_eV": -7.2, "upper_mark_eV": -0.5}, "Co 3d": {"electrons_per_atom": 7.8, "centre_eV": -2.58, "lower_mark_eV": -5.0, "upper_mark_eV": -1.0}, "B 2p": {"electrons_per_atom": 2.6, "centre_eV": -4.29, "lower_mark_eV": -6.9, "upper_mark_eV": -1.8}}, "states_at_the_fermi_level_per_eV_per_atom": 0.42, "mean_states_per_eV_per_atom_in_ranges_from_the_fermi_level": {"−1.5 to 0 eV": 0.74, "−0.3 to 0 eV": 0.39, "0 to 0.3 eV": 0.53, "0 to 1.5 eV": 0.66}, "shares_at_the_fermi_level_percent": {"Co 3d": 53, "Zr 4d": 30, "B 2p": 9, "the rest": 8}, "states_at_the_fermi_level_per_eV_per_atom_of_its_element": {"Zr 4d": 0.68, "Co 3d": 0.49, "B 2p": 0.11}}, "structure": {"cell": {"a": 4.885, "b": 8.822, "c": 10.626}, "sites": [["Zr", "8i", 0, 0, 0.355], ["Co", "4a", 0, 0, 0], ["Co", "8e", 0.25, 0.25, 0], ["Co", "8f", 0.25, 0.25, 0.25], ["B", "16m", 0, 0.1447, 0.1374]], "relaxed_in": "r²SCAN", "starting_structure": "a calculated one from the Alexandria database"}, "ground_state": {"method": "r²SCAN", "program": "our DFT code", "energy_above_hull_meV_per_atom": 105, "magnetic_order": "none"}, "notes_on_the_results": {"notes": ["Within 1.5 eV of the Fermi level the density of states, per eV and atom and averaged over about 0.1 eV, is highest (1.37) at the lower end of that range. Within 1.5 eV of the Fermi level it is lowest (0.37) at the upper end of that range."]}, "run_times": {"this_property": ["Our DFT code, r²SCAN single point with density of states (11 atoms, 9×9×9 k-mesh, 17×17×17 k-mesh for the density of states): 23 s on 16 vCPUs (AMD EPYC)."]}}